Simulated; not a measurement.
{"material": "amorphous SiO₂/largely crystalline HfO₂ with an oxide layer of 75% Te and 25% Zr", "family": "dipole layers between amorphous silica and largely crystalline hafnia", "design": {"dopant": "Te", "codopant": "Zr", "share": 25}, "added_cations_1e14_per_cm2": {"Te": 5.44, "Zr": 1.81}, "method": "Learned potentials made this structure. NEP89 quenched the two films, and PET-MAD relaxed them, and then, with every mass set to 25 u, melted the middle of the stack at 5000 K, held it at 3200 K for 4.5 ps, cooled it to 1400 K in 9 ps and then to 100 K, and relaxed it. r²SCAN at 500 eV (PAW, Γ point, dipole correction) then relaxed it for up to 12 steps, towards 0.12 eV/Å. Atoms tagged 0 stayed where the potentials put them, and those tagged 2 moved as one body. The undoped stacks' and crystalline oxides' values were calculated beforehand in the DFT code, with the same PAW files. A threshold shift is the vacuum step of a blank, which is the same stack with a layer of HfO₂, less this stack's.", "check_against_measurements": "This method missed its check: for six elements, differences between mean shifts were 0.32 V off, where 0.25 was allowed and predicting no change gives 0.44. That supports a large change's direction, and not its size. The other quantities are unchecked. No measured shift was compared for Te. No measured shift was compared for Zr.", "limits": "There is no silicon channel, gate metal or fixed charge, and the layer was put at the interface by hand. The potentials have no explicit long-range electrostatics. PET-MAD's energies favour large dipoles more than r²SCAN's do, so it probably exaggerates differences between layers. The slab's free faces can set its gap. The melt's height is fixed by an assumed volume for each oxide, which the added thickness mostly repeats.", "note": "This is one small glass. Its step scatters from glass to glass by 0.6 to 1.2 V, depending on the layer, so only the mean of many is a prediction. A state's shares are as the DFT code divides it among the atoms, and another division would give other shares.", "zero_of_the_shifts": "The blank only adds HfO₂ to HfO₂, which should shift nothing, yet its vacuum step lies 0.26 ± 0.05 V from that of the stack with no layer, for an unknown cause. So the zero of these shifts is unsure by about that much, and those from the blank were mostly more negative than the measured ones.", "threshold_shift_of_all_cells_V": {"mean": -0.697, "standard_error": 0.067, "cells": 126, "mean_from_the_stack_with_no_layer": -0.439}, "r2SCAN": {"vacuum_step_hafnia_less_silica_eV": -0.561, "slab_gap_eV": 3.37, "highest_filled_state_shares": {"Si": 0.0, "O": 0.9, "Hf": 0.03, "Te": 0.06, "Zr": 0.01}, "lowest_empty_state_shares": {"Si": 0.02, "O": 0.44, "Hf": 0.04, "Te": 0.5, "Zr": 0.01}, "threshold_shift_V": -0.844, "largest_force_left_eV_per_angstrom": 0.076, "dopants": {"Te": {"effective_coordination_number": 3.15, "oxygen_bond_angstrom": 1.904, "share_of_its_oxygens_on_Si": 0.17, "share_of_its_oxygens_on_Hf": 0.5}, "Zr": {"effective_coordination_number": 5.51, "oxygen_bond_angstrom": 2.081, "share_of_its_oxygens_on_Si": 0.33, "share_of_its_oxygens_on_Hf": 0.33}}, "Si_O_Si_bridges": 45, "oxygens_on_one_Si": 6, "O_O_bonds": 0}, "structure_from_the_learned_potentials": {"cell_angstrom": [10.5, 10.5, 30.0], "elements": "Si O Si O O Si Si O Si O O O O Si O Si O O O O Si O Si O O Si Si Si O O O O Si O O Si O O O Si O O O Si O Si O O O O O O O Si Si O O O O O O O Si Si Si O Si O O Si O O O Hf O O O Hf Hf O Hf O O O O O O O O O O Hf O O O Hf O O O Hf O O O O O Hf O O O Hf O Hf O Hf Hf O Hf O O O O O Hf Hf O Hf Hf O O O Hf O Hf Hf O O Hf O O O Hf O Hf Hf Te O O Zr O O O O O O Te O O Te O Te Te Te O Zr O O O O", "tags": "000011000110111111111010000111101010110101001101010011001110000000001100122111212212122122211111112122112221221221221211122211112212211221222111111111111111111111111111", "positions_angstrom": [[4.75, 7.036, 8.792], [2.42, 5.132, 6.046], [0.911, 1.338, 6.311], [9.968, 1.146, 5.542], [8.462, 0.873, 12.097], [7.378, 5.697, 9.474], [4.015, 5.354, 6.424], [6.361, 6.863, 9.002], [9.177, 10.267, 5.975], [10.1, 8.187, 9.777], [5.877, 0.223, 11.895], [8.077, 5.046, 8.145], [2.151, 3.815, 12.701], [4.402, 0.524, 11.236], [6.619, 4.625, 10.444], [10.253, 8.92, 13.322], [3.085, 4.182, 10.312], [9.508, 7.76, 12.414], [4.576, 0.75, 9.63], [2.07, 8.68, 9.784], [1.706, 4.66, 9.582], [4.184, 5.686, 8.033], [3.054, 8.251, 10.998], [8.884, 2.545, 8.257], [4.571, 6.675, 5.636], [6.017, 2.934, 6.399], [1.333, 4.062, 6.64], [7.333, 0.16, 11.17], [2.401, 7.269, 12.161], [7.642, 5.774, 14.817], [3.568, 9.674, 11.606], [9.097, 10.41, 7.615], [0.597, 3.625, 12.176], [2.568, 8.235, 5.655], [3.704, 1.885, 11.771], [8.727, 3.839, 7.284], [0.218, 9.99, 12.197], [7.136, 1.032, 9.807], [7.56, 3.459, 6.194], [8.957, 7.911, 10.861], [10.188, 4.301, 6.646], [7.208, 3.82, 12.97], [1.618, 2.688, 5.805], [0.97, 7.788, 9.008], [1.432, 6.233, 9.225], [10.018, 0.805, 11.597], [4.386, 8.223, 7.732], [0.425, 2.027, 12.019], [6.209, 0.022, 7.651], [9.907, 0.688, 10.001], [0.701, 8.116, 7.473], [10.209, 9.089, 5.455], [0.528, 4.255, 10.654], [3.44, 3.504, 11.744], [6.171, 10.5, 6.021], [0.667, 1.459, 7.911], [8.412, 6.456, 10.459], [4.739, 4.244, 12.297], [4.203, 7.361, 10.273], [5.818, 1.536, 5.56], [7.659, 10.104, 5.445], [1.819, 3.884, 8.161], [4.148, 8.184, 6.109], [5.887, 1.155, 8.761], [1.2, 8.951, 6.169], [4.926, 4.071, 6.006], [9.696, 1.158, 8.501], [5.078, 9.391, 5.52], [10.023, 4.099, 13.243], [6.272, 4.706, 12.049], [1.77, 10.483, 6.181], [5.759, 2.565, 7.97], [2.065, 8.442, 16.908], [4.454, 2.553, 24.131], [0.454, 9.557, 22.542], [6.658, 4.373, 20.857], [6.818, 6.11, 18.834], [6.099, 9.559, 20.375], [7.12, 7.803, 23.028], [1.806, 4.448, 16.944], [4.457, 6.052, 24.13], [3.311, 0.804, 24.552], [9.632, 7.836, 20.281], [5.753, 7.802, 24.5], [3.758, 0.435, 17.504], [0.456, 6.055, 22.542], [5.705, 9.556, 22.544], [1.469, 6.179, 18.671], [0.501, 4.303, 24.497], [8.23, 2.553, 22.739], [8.233, 6.054, 22.737], [8.043, 4.415, 19.241], [6.93, 7.751, 20.999], [6.317, 6.328, 12.452], [4.543, 8.135, 20.181], [5.605, 6.316, 20.461], [6.748, 2.911, 18.758], [1.681, 0.916, 20.946], [8.561, 4.304, 24.55], [0.229, 6.08, 20.392], [5.702, 2.554, 22.544], [3.313, 7.804, 24.552], [4.116, 3.622, 17.369], [1.682, 7.631, 20.83], [0.451, 2.552, 22.539], [9.706, 2.552, 24.127], [3.31, 4.304, 24.555], [4.435, 7.762, 17.489], [5.752, 4.302, 24.5], [9.709, 9.552, 24.13], [7.263, 9.3, 18.855], [9.706, 6.052, 24.127], [0.504, 0.804, 24.499], [5.754, 2.369, 20.396], [1.869, 4.304, 23.026], [2.983, 9.554, 22.74], [2.902, 7.722, 19.046], [5.705, 6.053, 22.543], [7.717, 2.597, 15.928], [5.413, 7.405, 14.91], [1.584, 4.385, 20.746], [8.563, 0.805, 24.554], [4.456, 9.554, 24.129], [7.119, 0.804, 23.029], [1.528, 2.463, 18.855], [0.287, 9.59, 20.292], [0.247, 5.846, 16.783], [6.994, 0.846, 20.963], [2.98, 2.554, 22.741], [2.984, 6.052, 22.74], [2.697, 4.246, 18.933], [5.753, 0.805, 24.501], [1.869, 0.803, 23.025], [2.929, 1.012, 19.323], [9.441, 5.867, 18.566], [8.231, 9.554, 22.746], [1.871, 7.803, 23.026], [3.921, 5.781, 19.474], [8.562, 7.801, 24.554], [0.503, 7.805, 24.498], [7.119, 4.303, 23.026], [9.488, 4.295, 20.643], [8.618, 7.92, 18.364], [0.137, 2.486, 20.366], [8.252, 1.585, 17.452], [4.714, 0.543, 20.061], [9.577, 4.533, 16.104], [0.072, 9.586, 16.26], [1.125, 5.993, 14.786], [1.102, 8.508, 14.158], [3.783, 5.316, 15.071], [7.249, 7.7, 16.728], [9.864, 7.63, 16.612], [9.757, 0.917, 16.52], [2.474, 7.092, 14.171], [7.831, 9.114, 10.894], [9.726, 0.761, 20.346], [3.143, 3.712, 15.773], [10.033, 9.416, 18.311], [7.042, 7.298, 13.938], [5.743, 6.593, 16.786], [3.281, 9.758, 16.15], [2.093, 9.613, 19.24], [8.499, 3.922, 14.552], [9.287, 2.869, 18.501], [3.879, 2.898, 19.908], [1.739, 0.223, 15.675], [9.37, 9.468, 14.532]]}, "structure_after_r2SCAN": {"cell_angstrom": [10.5, 10.5, 30.0], "elements": "Si O Si O O Si Si O Si O O O O Si O Si O O O O Si O Si O O Si Si Si O O O O Si O O Si O O O Si O O O Si O Si O O O O O O O Si Si O O O O O O O Si Si Si O Si O O Si O O O Hf O O O Hf Hf O Hf O O O O O O O O O O Hf O O O Hf O O O Hf O O O O O Hf O O O Hf O Hf O Hf Hf O Hf O O O O O Hf Hf O Hf Hf O O O Hf O Hf Hf O O Hf O O O Hf O Hf Hf Te O O Zr O O O O O O Te O O Te O Te Te Te O Zr O O O O", "tags": "000011000110111111111010000111101010110101001101010011001110000000001100122111212212122122211111112122112221221221221211122211112212211221222111111111111111111111111111", "positions_angstrom": [[4.75, 7.036, 8.792], [2.42, 5.132, 6.046], [0.911, 1.338, 6.311], [9.968, 1.146, 5.542], [8.401, 0.852, 12.109], [7.393, 5.714, 9.487], [4.015, 5.354, 6.424], [6.361, 6.863, 9.002], [9.177, 10.267, 5.975], [10.083, 8.179, 9.722], [5.849, 0.216, 11.864], [8.077, 5.046, 8.145], [2.188, 3.788, 12.674], [4.375, 0.493, 11.197], [6.645, 4.63, 10.444], [10.352, 9.144, 13.254], [3.127, 4.193, 10.298], [9.574, 7.966, 12.38], [4.568, 0.718, 9.596], [2.053, 8.694, 9.783], [1.75, 4.68, 9.571], [4.184, 5.686, 8.033], [3.046, 8.245, 10.977], [8.884, 2.545, 8.257], [4.571, 6.675, 5.636], [6.017, 2.934, 6.399], [1.333, 4.062, 6.64], [7.306, 0.169, 11.144], [2.437, 7.271, 12.15], [7.869, 6.377, 14.412], [3.581, 9.639, 11.599], [9.097, 10.41, 7.615], [0.618, 3.778, 12.197], [2.568, 8.235, 5.655], [3.603, 1.814, 11.704], [8.727, 3.839, 7.284], [0.297, 10.168, 12.079], [7.124, 1.073, 9.805], [7.56, 3.459, 6.194], [8.973, 7.977, 10.844], [10.188, 4.301, 6.646], [7.304, 4.092, 13.011], [1.618, 2.688, 5.805], [0.97, 7.788, 9.008], [1.474, 6.249, 9.202], [9.951, 0.94, 11.616], [4.386, 8.223, 7.732], [0.152, 2.244, 12.149], [6.209, 0.022, 7.651], [9.883, 0.81, 10.022], [0.701, 8.116, 7.473], [10.209, 9.089, 5.455], [0.573, 4.315, 10.645], [3.449, 3.442, 11.705], [6.171, 10.5, 6.021], [0.667, 1.459, 7.911], [8.379, 6.507, 10.523], [4.823, 4.008, 12.273], [4.184, 7.354, 10.252], [5.818, 1.536, 5.56], [7.659, 10.104, 5.445], [1.819, 3.884, 8.161], [4.148, 8.184, 6.109], [5.887, 1.155, 8.761], [1.2, 8.951, 6.169], [4.926, 4.071, 6.006], [9.696, 1.158, 8.501], [5.078, 9.391, 5.52], [10.209, 4.511, 13.271], [6.239, 4.745, 12.036], [1.77, 10.483, 6.181], [5.759, 2.565, 7.97], [2.486, 9.052, 16.682], [4.87, 3.103, 23.893], [0.87, 10.107, 22.305], [7.084, 4.902, 20.61], [7.07, 6.534, 18.563], [6.486, 10.107, 20.148], [7.536, 8.353, 22.79], [1.94, 4.794, 16.717], [4.872, 6.602, 23.892], [3.727, 1.354, 24.315], [10.07, 8.452, 20.086], [6.169, 8.352, 24.262], [3.929, 1.148, 17.134], [0.872, 6.605, 22.304], [6.12, 10.106, 22.306], [1.829, 6.684, 18.415], [0.917, 4.853, 24.259], [8.646, 3.103, 22.501], [8.648, 6.604, 22.499], [8.442, 4.919, 18.976], [7.343, 8.274, 20.727], [5.968, 6.345, 12.374], [4.941, 8.676, 19.956], [5.969, 6.854, 20.25], [7.169, 3.395, 18.508], [2.101, 1.457, 20.707], [8.976, 4.854, 24.312], [0.618, 6.64, 20.19], [6.117, 3.104, 22.306], [3.728, 8.354, 24.314], [4.406, 4.404, 17.027], [2.097, 8.157, 20.594], [0.867, 3.102, 22.302], [10.122, 3.102, 23.889], [3.726, 4.854, 24.317], [4.839, 8.176, 17.325], [6.168, 4.852, 24.262], [10.124, 10.102, 23.893], [7.647, 9.904, 18.62], [10.121, 6.602, 23.89], [0.92, 1.354, 24.262], [6.162, 2.912, 20.145], [2.285, 4.854, 22.789], [3.398, 10.104, 22.502], [3.303, 8.243, 18.813], [6.12, 6.603, 22.305], [8.094, 2.946, 15.748], [5.618, 7.916, 14.756], [1.974, 4.934, 20.523], [8.978, 1.355, 24.317], [4.872, 10.104, 23.891], [7.535, 1.354, 22.791], [1.928, 3.008, 18.649], [0.732, 10.175, 20.076], [0.432, 6.29, 16.665], [7.378, 1.39, 20.73], [3.395, 3.104, 22.504], [3.399, 6.602, 22.502], [3.056, 4.796, 18.714], [6.168, 1.355, 24.264], [2.284, 1.353, 22.787], [3.328, 1.556, 19.07], [9.762, 6.492, 18.489], [8.647, 10.104, 22.508], [2.287, 8.353, 22.788], [4.249, 6.315, 19.343], [8.978, 8.351, 24.316], [0.919, 8.355, 24.26], [7.534, 4.853, 22.788], [9.883, 4.822, 20.408], [9.034, 8.554, 18.215], [0.54, 3.042, 20.158], [8.76, 2.024, 17.264], [5.145, 1.086, 19.705], [9.397, 5.233, 16.205], [0.46, 10.084, 15.997], [1.238, 6.381, 14.728], [1.247, 8.811, 14.02], [3.778, 5.675, 14.605], [7.655, 8.188, 16.608], [10.315, 8.158, 16.521], [10.265, 1.481, 16.256], [2.646, 7.392, 14.11], [7.817, 9.147, 10.793], [10.134, 1.316, 20.16], [3.299, 4.129, 15.567], [10.428, 10.045, 18.083], [6.908, 7.615, 13.454], [6.204, 7.061, 16.661], [3.652, 10.333, 15.847], [2.536, 10.147, 19.025], [8.644, 4.452, 14.501], [9.732, 3.375, 18.288], [4.293, 3.448, 19.611], [2.114, 0.647, 15.189], [9.553, 9.834, 14.453]]}, "run_times": ["melt and quench of 2 cells with the learned potential PET-MAD, 64 runs (168 atoms): 2,189 to 7,628 s each on 4 vCPUs (AMD EPYC, Intel Xeon).", "r²SCAN relaxation, 128 runs (168 atoms): 124 to 956 s each on 16 vCPUs (AMD EPYC, Intel Xeon).", "HSE06 single point, 3 runs (168 atoms): 392 to 545 s each on 16 vCPUs (AMD EPYC)."]}